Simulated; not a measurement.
{"formula": "LaVO4", "space_group": "I4_1/amd", "property": "Seebeck coefficient against doping and temperature", "of": {"carriers": "electrons"}, "method": {"name": "Boltzmann equation at a constant relaxation time, on HSE06's bands with spin–orbit coupling, as our own script fitted them to its levels and r²SCAN's", "program": "The DFT code and BoltzTraP2 26.3.1", "known_error": "In our only tests with gaps over 1 eV in r²SCAN, on three oxides and TiCoSb, whose gaps reach 2.2 eV, it fell short of all 14 measured coefficients, typically by a third."}, "notes": ["BoltzTraP2 interpolated the bands from 112 k-points that symmetry leaves distinct, and misses further points near the edges by about 2 meV.", "Each mass is that of one parabolic band with as many electrons and the same conductivity or Seebeck coefficient.", "The values without an axis are for grains of all orientations side by side.", "While one sign of carrier conducts, the coefficient depends on how the relaxation time changes with energy, and not on its length. The second set of values has scattering in proportion to the density of states, which in doped crystals missed measurements by more, nearly always falling short, and sometimes had the wrong sign.", "The highest power factor is sought among the dopings of 10¹⁷ to 10²¹ per cm³ that give the coefficient the carriers' own sign, and leave the Fermi level within 0.5 eV of the gap.", "Doping only moves the Fermi level in the static crystal's bands, which is crude at 10²¹ per cm³. Phonon drag and polarons are left out, and whether the crystal can be so doped or so heated isn't calculated.", "The remaining notes are on the crystal's structure and ground state.", "In our tests on thirteen oxides of pentavalent V, the gap in r²SCAN was from 13% narrower than the measured one to 30% wider, and more often wider."], "values": {"net_doping_per_cm3": [1e+18, 1e+19, 1e+20, 1e+21], "seebeck_coefficient_microvolt_per_K": {"300 K": [-509, -313, -136, -36], "600 K": [-600, -402, -212, -71], "900 K": [-654, -456, -262, -98]}, "seebeck_coefficient_with_scattering_by_density_of_states_microvolt_per_K": {"300 K": [-457, -263, -98, -15], "600 K": [-548, -350, -164, -33], "900 K": [-598, -400, -208, -51]}, "seebeck_coefficient_by_axis_microvolt_per_K": {"a": {"300 K": [-509, -313, -136, -37], "600 K": [-600, -403, -213, -72], "900 K": [-655, -457, -263, -100]}, "c": {"300 K": [-509, -313, -135, -35], "600 K": [-599, -402, -211, -69], "900 K": [-652, -454, -260, -96]}}, "conductivity_over_relaxation_time_1e18_per_ohm_m_s": {"300 K": [0.024, 0.24, 2.4, 20], "600 K": [0.023, 0.23, 2.3, 19], "900 K": [0.022, 0.22, 2.1, 18]}, "conductivity_over_relaxation_time_by_axis_1e18_per_ohm_m_s": {"a": {"300 K": [0.022, 0.22, 2.2, 18], "600 K": [0.021, 0.21, 2.1, 18], "900 K": [0.02, 0.2, 2.0, 17]}, "c": {"300 K": [0.028, 0.28, 2.7, 22], "600 K": [0.027, 0.26, 2.6, 22], "900 K": [0.025, 0.25, 2.4, 20]}}, "fermi_level_above_the_conduction_band_bottom_eV": {"300 K": [-0.09, -0.03, 0.06, 0.29], "600 K": [-0.23, -0.11, 0.02, 0.28], "900 K": [-0.4, -0.22, -0.03, 0.26]}, "conductivity_mass_in_electron_masses": {"300 K": [1.2, 1.2, 1.2, 1.4], "600 K": [1.2, 1.2, 1.2, 1.5], "900 K": [1.3, 1.3, 1.3, 1.6]}, "seebeck_mass_in_electron_masses": {"300 K": [1.1, 1.1, 1.1, 1.2], "600 K": [1.1, 1.1, 1.1, 1.2], "900 K": [1.2, 1.2, 1.2, 1.2]}, "highest_power_factor_over_relaxation_time_1e10_W_per_m_K2_s": {"300 K": 4.4, "600 K": 12, "900 K": 20}, "doping_at_that_power_factor_per_cm3": {"300 K": 1e+20, "600 K": 3e+20, "900 K": 4e+20}, "seebeck_coefficient_at_that_power_factor_microvolt_per_K": {"300 K": -136, "600 K": -140, "900 K": -149}, "gap_of_these_bands_eV": 4.58}, "structure": {"origin_choice": 2, "cell": {"a": 7.468, "c": 6.542}, "sites": [["La", "4a", 0, 0.75, 0.125], ["V", "4b", 0, 0.25, 0.375], ["O", "16h", 0, 0.0731, 0.2087]], "relaxed_in": "r²SCAN", "starting_structure": "a calculated one from the Materials Project"}, "ground_state": {"method": "r²SCAN", "program": "dft", "energy_above_hull_meV_per_atom": 0, "magnetic_order": "none"}, "notes_on_the_results": {"notes": ["The bands are r²SCAN's, corrected by a fit to HSE06's own levels at 38 k-points. Near the edges the fit misses a point that is left out of it by about 1 meV, on average.", "The bands have a gap of 4.58 eV, against a gap of 3.45 eV in r²SCAN with spin–orbit coupling. HSE06 places f bands only roughly, so these results would be unreliable if the narrow f bands of La lay near a band edge, which this calculation doesn't tell.", "Within 0.3 eV of their bottom, the conduction bands have minima at Γ (one valley)."]}, "run_times": {"this_property": ["r²SCAN+SOC single point with band energies, 3 runs (12 atoms, 45 k-points): from 20 s (bands at 30 k-points) to 34 s (bands at 101 k-points) on 16 vCPUs (AMD EPYC), summing to 75 s.", "r²SCAN+SOC single point with band energies, 2 runs (12 atoms, 45 k-points): 15 s (bands at 1 k-point) and 28 s (bands at 6 k-points) on 4 vCPUs (AMD EPYC).", "Gaussian-process model of a hybrid's correction to the bands, 3 runs: 1 s each on 4 vCPUs (Intel Xeon), summing to 3 s.", "HSE06+SOC single point with band energies, 2 runs (12 atoms, 3×3×3 k-mesh, light settings): 4.3 min (bands at 14 k-points) and 5.0 min (bands at 18 k-points) on 16 vCPUs (AMD EPYC).", "BoltzTraP2, band interpolation and Boltzmann transport (12 atoms, 12 bands, 112 irreducible k-points): 7 s on 4 vCPUs (Intel Xeon).", "BoltzTraP2, band interpolation and search for valleys (12 atoms, 12 bands, 112 irreducible k-points): 3 s on 4 vCPUs (Intel Xeon).", "Together these used 2.9 vCPU-hours."]}}